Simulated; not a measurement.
{"formula": "Li2PmSmSe4", "space_group": "P2/m", "property": "band gap", "method": {"name": "HSE06, without phonons or spin–orbit coupling", "program": "our DFT code", "known_error": "In our tests on six semiconductors with 4f electrons in the core, HSE06's gap was narrower than the measured one, mostly an edge of absorption, by 0.35 eV on average and by up to 0.6."}, "notes": ["Real 4f levels can lie within the gap, and absorb light below it.", "Coordinates of k are in the reciprocal axes of the conventional cell.", "The remaining notes are on the crystal's structure and ground state.", "Pm and Sm are calculated as trivalent, with their 4f electrons held in the core, so those moments and levels are left out. Their PAW files are pslibrary's, regenerated with an added f projector that was set by agreement with VASP.", "Sm's empty 4f level may really lie below the conduction band, and narrow the gap."], "values": {"band_gap_eV": 2.16, "gap_type": "direct", "valence_top_at": "Γ", "conduction_bottom_at": "Γ", "least_direct_gap_eV": 2.16}, "structure": {"cell": {"a": 6.949, "b": 4.156, "c": 7.199, "beta": 110.19}, "sites": [["Li", "1a", 0, 0, 0], ["Li", "1f", 0, 0.5, 0.5], ["Pm", "1e", 0.5, 0.5, 0], ["Sm", "1g", 0.5, 0, 0.5], ["Se", "2m", 0.2435, 0, 0.7464], ["Se", "2n", 0.2443, 0.5, 0.2496]], "relaxed_in": "r²SCAN", "starting_structure": "a calculated one from the Alexandria database"}, "ground_state": {"method": "r²SCAN", "program": "our DFT code", "energy_above_hull_meV_per_atom": 0, "band_gap_eV": 1.77, "magnetic_order_without_4f_moments": "none"}, "notes_on_the_results": {"notes": ["The conduction bands are as low at the zone-boundary point k = (0.5, 0.5, −0.5), to within 0.01 eV."]}, "run_times": {"this_property": ["Our DFT code, HSE06 single point with band energies (8 atoms, 54 k-points, bands at 3 k-points): 72 s on 16 vCPUs (Intel Xeon)."]}}